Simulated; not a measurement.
{"formula": "Fe3GeTe2", "space_group": "P6_3/mmc", "property": "one free layer's structure and bands, and the energy to peel it off the crystal", "method": {"name": "r²SCAN+rVV10", "program": "dft", "known_error": "Layers with moments or a Hubbard U are all but untested against measurement, and in our tests of r²SCAN+rVV10 on others its exfoliation energies lay within the wide scatter of measurements for three crystals and 35% under the one measurement for a fourth, and of gapless layers only graphene has been compared, whose work function it put 0.3 eV too low."}, "notes": ["The layer's values leave out spin–orbit coupling.", "The free layer keeps the order of spins that it has within the crystal, and no other was tried.", "r²SCAN can give a metal moments that the real one lacks, so the layer's may be false, and so may the bands that it has with them.", "The shortest contact between the crystal's layers is Te–Te.", "The layer was relaxed with about 14 Å of vacuum between its images, keeping its symmetry, and wasn't tested for distortions or unstable vibrations. Its cell is converged to about 0.3% by its stress, with any steps made between relaxations in fixed cells.", "The space group and the ground state are the bulk crystal's, as are the sizes of the errors in the later notes, though their warnings about the method hold for the layer too.", "The remaining notes are on the crystal's structure and ground state.", "r²SCAN+rVV10 can give a metal moments that are too large, or that the real one lacks, and can choose the wrong order."], "structure": {"free_layer": {"layer_group_in_its_standard_setting": "p-6m2", "cell": {"a": 4.033, "b": 4.033, "gamma": 120.0}, "columns": ["element", "x", "y", "height_Å", "moment_within_its_sphere_μB"], "atoms": [["Fe", 0.0, 0.0, -1.212, 2.76], ["Fe", 0.6667, 0.3333, 0.0, 1.97], ["Fe", 0.0, 0.0, 1.212, 2.76], ["Ge", 0.3333, 0.6667, 0.0, -0.1], ["Te", 0.6667, 0.3333, -2.608, -0.09], ["Te", 0.6667, 0.3333, 2.608, -0.09]], "relaxed_in": "r²SCAN+rVV10"}, "bulk_crystal": {"cell": {"a": 4.033, "c": 16.561}, "sites": [["Fe", "2c", "1/3", "2/3", 0.25], ["Fe", "4e", 0, 0, 0.1768], ["Ge", "2d", "1/3", "2/3", 0.75], ["Te", "4f", "1/3", "2/3", 0.0925]], "relaxed_in": "r²SCAN+rVV10", "starting_structure": "a calculated one from the Materials Cloud three-dimensional crystals database, as copied in the data set Massive Atomic Diversity"}}, "values": {"exfoliation_energy_meV_per_Å2": 27.0, "exfoliation_energy_meV_per_atom": 63, "layer_band_gap_eV": 0.0, "layer_states_at_fermi_level_per_eV_per_atom": 0.46, "layer_work_function_eV": 4.63, "layer_magnetic_order": "ferromagnetic", "layer_net_moment_μB_per_formula_unit": 6.97, "layer_thickness_between_outermost_nuclei_Å": 5.22, "layer_strain_when_freed_percent": 0.0, "layer_spacing_in_the_crystal_Å": 8.28, "shortest_contact_between_layers_Å": 3.85}, "ground_state": {"method": "r²SCAN+rVV10", "program": "dft", "energy_above_hull_meV_per_atom": 18, "magnetic_order": "ferromagnetic"}, "run_times": {"this_property": ["r²SCAN+rVV10 single point, 5 runs (12 atoms, 784 k-points, spin-polarised): 23 s to 1.7 min each on 16 vCPUs, summing to 5.3 min.", "r²SCAN+rVV10 single point, 2 runs (6 atoms, 196 k-points, spin-polarised, cell with vacuum): 41 to 66 s each on 4 vCPUs.", "r²SCAN+rVV10 relaxation in a fixed cell, 2 runs (6 atoms, 196 k-points, spin-polarised, cell with vacuum): 13 s (2 steps) and 13 s (3 steps) on 16 vCPUs (AMD EPYC).", "r²SCAN+rVV10 single point with band energies (6 atoms, 196 k-points, bands at 96 k-points, spin-polarised, cell with vacuum): 25 s on 16 vCPUs (AMD EPYC).", "Together these used 1.8 vCPU-hours."]}}